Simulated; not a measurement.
{"formula": "Ca4RuO6", "space_group": "R-3c", "property": "band gap and magnetic moments under pressure", "method": {"name": "r²SCAN, from cells of slightly less and more volume with the shape and atoms relaxed, at 0 K", "program": "dft", "known_error": "In our tests of r²SCAN on nine mostly stiff crystals without moments, the gap's dE/d ln V was on average 1.0 eV from the measured one and its dE/dP 7 meV per GPa, though a soft crystal's error per GPa can be many times that, and those tests say nothing of a magnet's slopes."}, "notes": ["The remaining notes are on the crystal's structure and ground state.", "r²SCAN can choose the wrong magnetic order, or give one to a crystal that really has none."], "caution": "The crystal's structure or ground state is in some doubt; see the notes after the results.", "values": {"gap_slope_with_pressure_meV_per_GPa": -12.0, "gap_slope_with_log_volume_eV": 1.41, "least_direct_gap_slope_with_log_volume_eV": 1.33, "log_moment_slope_with_log_volume": 0.14, "hydrostatic_bulk_modulus_GPa": 117}, "structure": {"cell": {"a": 9.36, "c": 11.048}, "sites": [["Ca", "6a", 0, 0, 0.25], ["Ca", "18e", 0.3591, 0, 0.25], ["Ru", "6b", 0, 0, 0], ["O", "36f", 0.0331, 0.1915, 0.397]], "relaxed_in": "r²SCAN", "starting_structure": "a calculated one from the Alexandria database"}, "ground_state": {"method": "r²SCAN", "program": "dft", "energy_above_hull_meV_per_atom": 15, "band_gap_eV": 0.52, "magnetic_order": "antiferromagnetic"}, "notes_on_the_results": {"notes": ["With 2% less and more volume (steps of 0.02 in ln V), and the shape and atoms relaxed, in the same magnetic order, the pressure changes by +2.45 and −2.24 GPa, which is a bulk modulus of 117 GPa. Each 1% of volume changes a by 0.39% and c by 0.22%.", "The r²SCAN gap changes by −29 meV when squeezed and by +27 meV when stretched, so dE/d ln V is 1.41 eV and dE/dP is −12.0 meV per GPa.", "The least direct gap changes by −28 meV when squeezed and by +25 meV when stretched, so its dE/d ln V is 1.33 eV and its dE/dP is −11.3 meV per GPa.", "The integral of the spin density's size, which is 0.19 μB per atom, changes by −0.31% when squeezed and by +0.27% when stretched, so d ln m/d ln V is 0.14.", "The remaining notes are on the crystal's structure and ground state.", "Without a U, the gap in r²SCAN of a compound with moments on an open d shell can be several times too narrow.", "The ground state leaves out spin–orbit coupling, which is strong on Ru, and can change or remove the moments, and with them the order and any gap."]}, "run_times": {"this_property": ["r²SCAN relaxation in a fixed cell, 5 runs (22 atoms, 128 k-points, spin-polarised): from 15 s (1 step) to 62 s (4 steps) on 16 vCPUs (AMD EPYC), summing to 3.1 min.", "r²SCAN single point with band energies, 3 runs (22 atoms, 128 k-points, bands at 28 k-points, spin-polarised): 12 to 25 s each on 16 vCPUs, summing to 56 s.", "Together these used 64 vCPU-minutes."]}}